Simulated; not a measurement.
{"formula": "Ga2GeTe", "space_group": "I-42d", "property": "point defect", "of": {"defect": "Ge vacancy"}, "method": {"name": "DD-RSH-CAM supercell at one k-point, with the atoms held where r²SCAN+rVV10 left them after a search in PBEsol, and corrected for its size", "program": "VASP 6.6.1, with our DFT code for the band gap and the permittivities, and pydefect 0.10.1 for the correction", "known_error": "Seven anion vacancies' levels were 0.2 eV from measured ones on average."}, "notes": ["Charges from +4 to −4 were calculated, in a supercell of 48 atoms whose images lie 11.1 Å apart. There, at one mean-value k-point, away from Γ, VASP relaxed 24 defect structures with PBEsol, and then, with r²SCAN+rVV10, the best at each charge that the defect held. A relaxation stops, often at its first step in the second functional, once it is predicted to gain under 4 meV more in the first or 8 meV in the second, and that gain is counted. One that runs out of steps may have up to 50 meV left. The size correction (after Kumagai and Oba) uses a static permittivity of 15.7 to 16.3 by axis.", "VASP then ran DD-RSH-CAM on seven of the defect's structures and on the perfect cell, with the atoms held. Those are the states that were stable in r²SCAN or might become so, and the hybrid hasn't tested any other charge. The valence-band top is the perfect cell's highest level, moved by r²SCAN's step from its k-point to the true top, and the gap of 1.3 eV is DD-RSH-CAM's by our DFT code. These values leave out spin–orbit coupling, which narrows the ground state's gap by 0.17 eV. DD-RSH-CAM's share of exact exchange falls from 100% at short range to 7% at long range, which is the inverse of the crystal's electronic permittivity, and is half way between at 0.4 Å.", "Only the nearest neighbours are listed, so longer bonds may be left out.", "The remaining notes are on the crystal's structure and ground state.", "Without spin–orbit coupling, a narrow gap in r²SCAN+rVV10 of a compound of Sb, Te, Hg or Tl can be too wide as well as too narrow.", "With spin–orbit coupling a gap in r²SCAN+rVV10 is usually too narrow, so it needn't be nearer the real one than the gap without."], "caution": "Some of these results are doubtful; see the notes after them.", "values": {"host_band_gap_eV": 1.26, "stable_charges": [0, -1, -2], "transition_levels": [{"charges": "0/-1", "above_valence_band_eV": null, "below_conduction_band_eV": null}, {"charges": "-1/-2", "above_valence_band_eV": null, "below_conduction_band_eV": null}]}, "structure": {"cell": {"a": 5.934, "c": 11.879}, "sites": [["Ga", "8d", 0.2056, 0.25, 0.125], ["Ge", "4a", 0, 0, 0], ["Te", "4b", 0, 0, 0.5]], "relaxed_in": "r²SCAN+rVV10", "starting_structure": "a calculated one from the Alexandria database"}, "ground_state": {"method": "r²SCAN+rVV10", "program": "our DFT code", "energy_above_hull_meV_per_atom": 0, "magnetic_order": "none"}, "notes_on_the_results": {"notes": ["A carrier is widely spread in the hybrid. In so small a cell its exchange with itself and the size correction then make its level too deep, so that isn't settled. In our tests such acceptors came out 0.15 to 0.35 eV deeper than measured.", "As the Fermi level rises through the gap, the defect's charge goes from 0 to −1, then −2. (0/−1) isn't settled, and came out 0.53 eV above the valence-band top and 0.73 eV below the conduction-band bottom. (−1/−2) isn't settled, and came out 0.68 eV above the valence-band top and 0.58 eV below the conduction-band bottom. No positive state was found to be stable in the gap (though the crossing (+2/0) lies only 0.04 eV inside the valence band).", "Counting from the valence-band top, the study from r²SCAN+rVV10's energies, in HSE06's gap of 1.1 eV, has (0/−1) at 0.37 eV; (−1/−2) at 0.59 eV. That puts (0/−1) 0.77 eV and (−1/−2) 0.55 eV below HSE06's conduction-band bottom.", "At a charge of 0, its 4 nearest Ga (at first 2.43 Å away) move about 0.3 Å inwards. At a charge of −1, with one unpaired electron and 49% of the atoms' spin on two Ga, two Ge and two Te, one Ga atom nearby moves 1.8 Å towards the site, and then has 3 Ga at 2.50 to 2.73 Å and 1 Ge at 2.76 Å. At a charge of −2, its 4 nearest Ga (at first 2.43 Å away) move about 0.6 Å inwards.", "At a charge of −1 a carrier has a wide orbital, which in so small a cell gains up to 0.13 eV too much by exchange with itself, so it may be bound that much less."]}, "run_times": {"this_property": ["Our DFT code, r²SCAN DFPT permittivity and Born charges with their ground state (8 atoms, 200 k-points, further k-points of its own for the field's response): 8.3 min on 4 vCPUs (Intel Xeon Platinum 8259CL).", "Our DFT code, RPA@r²SCAN dielectric matrix at one q-point with its ground state (8 atoms, 4 k-points, 873 empty bands, 150 eV screening cutoff): 18 s on 16 vCPUs (AMD EPYC).", "Our DFT code, DD-RSH-CAM single point (8 atoms, 75 k-points): 37 s on 16 vCPUs (AMD EPYC).", "Our DFT code, DD-RSH-CAM's screened stand-in single point with band energies (8 atoms, 75 k-points, bands at 3 k-points): 78 s on 16 vCPUs (AMD EPYC).", "Our DFT code, r²SCAN single point, 2 runs (8 atoms): 12 s (75 k-points) and 16 s (200 k-points) on 4 vCPUs (Intel Xeon).", "Our DFT code, r²SCAN single point with band energies, 3 runs (8 atoms): from 6 s (5×5×5 k-mesh, bands at 4 k-points) to 23 s (147 k-points, bands at 3 k-points) on 4 vCPUs, summing to 51 s.", "Our DFT code, HSE06 single point with band energies (8 atoms, 75 k-points, bands at 3 k-points): 58 s on 16 vCPUs (AMD EPYC).", "Our DFT code, r²SCAN DFPT Γ-point phonons, permittivity and Born charges with their ground state (8 atoms, 200 k-points, further k-points of its own for the field's response): 3.3 min on 4 vCPUs (AMD EPYC 9R45).", "pydefect, finite-size charge corrections, 33 runs: 2 to 3 s each on 4 vCPUs, summing to 83 s.", "Its runs, timed or not, include those on the perfect crystal, and the semilocal search for the defect's structures."]}}